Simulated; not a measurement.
{"formula": "PbCrO(BO3)", "space_group": "Pnma", "property": "magnetic ordering temperature, exchange couplings and magnons", "method": {"name": "r²SCAN+U (U = 1 eV on Cr) fit to collinear orders' energies, with a classical Monte Carlo", "program": "The DFT code and UppASD 6.0.2", "known_error": "On oxides and fluorides with a U it was mostly too low, and came within a quarter of the measured ordering temperature for 7 of 9 in our first test but only 1 of 11 in a second, where it gave 0.1 to 2 times the measured one, and it was far too high for a ferromagnetic iodide."}, "notes": ["These values belong to the calculated collinear order, which may well not be the real one, and another order would have others.", "The couplings are from the energies of collinear orders, with the relaxed crystal held. 14 runs were made, in cells of up to 56 atoms. The k-meshes have 16 to 36 points.", "The magnons are from linear spin-wave theory without anisotropy.", "The Curie–Weiss temperature is much rougher than an ordering temperature, and can have the wrong sign where couplings compete.", "A coupling's neighbours are the number of such pairs that an atom of its first site has, on average.", "With the same couplings, quantum spins S would have mean-field and Curie–Weiss temperatures (S + 1)/S times as large as these classical ones.", "With a U the couplings and magnons may still be too strong. Classical spins order too low, which can hide that in the temperature.", "The values leave out spin–orbit coupling.", "The remaining notes are on the crystal's structure and ground state.", "In our tests on oxides, the gap in r²SCAN with a U missed measured ones by 0.5 eV on average, and was about as often too wide as too narrow.", "With spin–orbit coupling a gap in r²SCAN+U is usually too narrow, so it needn't be nearer the real one than the gap without.", "r²SCAN+U can choose the wrong magnetic order, or give one to a crystal that really has none."], "caution": "Some of these results are doubtful; see the notes after them.", "structure": {"cell": {"a": 7.079, "b": 5.974, "c": 8.087}, "sites": [["Pb", "4c", 0.0698, 0.25, 0.3654], ["Cr", "4a", 0, 0, 0], ["B", "4c", 0.276, 0.25, 0.7652], ["O", "4c", 0.1688, 0.25, 0.9084], ["O", "4c", 0.3973, 0.25, 0.3772], ["O", "8d", 0.1695, 0.5501, 0.195]], "relaxed_in": "r²SCAN+U (U = 1 eV on Cr)", "starting_structure": "a measured one from the Crystallography Open Database"}, "values": {"neel_temperature_K": 6.1, "mean_field_temperature_K": 13, "curie_weiss_temperature_K": 3.3, "model_keeps_the_order": true, "magnon_bandwidth_meV": 4.8, "fastest_magnon_speed_km_per_s": 0.5, "slowest_magnon_speed_km_per_s": 0.31, "mean_spins_with_what_they_induce_μB": {"Cr": 3.0}, "chief_couplings": [{"pair": "Cr–Cr", "distance_Å": 2.99, "neighbours": 2, "spins": "parallel", "J_meV": 1.48}, {"pair": "Cr–Cr", "distance_Å": 5.37, "neighbours": 4, "spins": "opposed", "J_meV": -0.07}, {"pair": "Cr–Cr", "distance_Å": 5.97, "neighbours": 2, "spins": "parallel", "J_meV": -0.36}, {"pair": "Cr–Cr", "distance_Å": 6.15, "neighbours": 4, "spins": "opposed", "J_meV": -0.38}, {"pair": "Cr–Cr", "distance_Å": 6.15, "neighbours": 4, "spins": "opposed", "J_meV": 0.14}, {"pair": "Cr–Cr", "distance_Å": 7.08, "neighbours": 2, "spins": "parallel", "J_meV": -0.08}]}, "measured": ["The measured Weiss temperature is −45 K (quoted by Bludov et al., arXiv:2005.13045, 2020).", "A measured Weiss temperature is the intercept of a fit, and depends on the range that is fitted and on the crystal field as well as on the exchange.", "Measured: Curie-Weiss temperature -45 K."], "ground_state": {"method": "r²SCAN+U", "program": "dft", "energy_above_hull_meV_per_atom": 0, "magnetic_order": "antiferromagnetic"}, "notes_on_the_results": {"notes": ["They are fitted to E = −Σ J e·e over pairs of unit vectors, so a positive J favours parallel spins. There are 6 couplings, out to 7.1 Å, which take in those of longer bonds. The fit misses the energies by 0.05 meV per spin, where those energies span 3.9 meV per spin. So large a misfit could hide weak couplings that matter, so the results are rough.", "All of one atom's couplings add up to: Cr +3.31 meV. In such a sum each counts as positive where it favours this order. In the model, parallel spins lie 1.2 meV per spin above this order, with the structure held.", "In the model this order is stable against every small turn, so no spiral, canting or other order lies lower.", "Couplings that oppose this order cancel 30% of those that favour it. The Monte Carlo's figure is sensitive to errors in that share."]}, "run_times": {"this_property": ["r²SCAN+U single point, 13 runs (spin-polarised): from 12 s (28 atoms, 36 k-points) to 35 s (56 atoms, 3×3×3 k-mesh) on 16 vCPUs (AMD EPYC), summing to 5.0 min.", "r²SCAN+U single point (28 atoms, 36 k-points, spin-polarised): 35 s on 4 vCPUs (AMD EPYC).", "UppASD, classical Heisenberg Monte Carlo temperature scan with the model's ground state and spin waves (4 spins and 36 couplings per cell, supercells of some thousands of spins): 28 s on 16 vCPUs (Intel Xeon).", "Together these used 89 vCPU-minutes."]}}